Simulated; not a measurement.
{"formula": "C6H6AgNO4", "space_group": "P2_1/c", "property": "band gap under pressure", "method": {"name": "r²SCAN+rVV10, from cells of slightly less and more volume with the shape and atoms relaxed, at 0 K", "program": "dft", "known_error": "In our tests of r²SCAN on nine mostly stiff crystals without moments, the gap's dE/d ln V was on average 1.0 eV from the measured one and its dE/dP 7 meV per GPa, though a soft crystal's error per GPa can be many times that."}, "notes": ["The remaining notes are on the crystal's structure and ground state.", "r²SCAN+rVV10 puts Cu's and Ag's filled d levels too high, so such a compound's gap is typically 0.6 to 1.1 eV too narrow, and can close."], "caution": "Some of these results are doubtful; see the notes after them.", "values": {"gap_slope_with_pressure_meV_per_GPa": -37.1, "gap_slope_with_log_volume_eV": 0.8, "least_direct_gap_slope_with_log_volume_eV": 0.79, "hydrostatic_bulk_modulus_GPa": 21.6}, "structure": {"cell": {"a": 3.455, "b": 17.269, "c": 11.396, "beta": 93}, "sites": [["Ag", "4e", 0.1899, 0.0294, 0.4075], ["C", "4e", 0.1549, 0.708, 0.4484], ["C", "4e", 0.1487, 0.647, 0.9229], ["C", "4e", 0.2266, 0.635, 0.4065], ["C", "4e", 0.2344, 0.7269, 0.8817], ["C", "4e", 0.3951, 0.7379, 0.7733], ["C", "4e", 0.4621, 0.6884, 0.2336], ["O", "4e", 0.0139, 0.141, 0.481], ["O", "4e", 0.1691, 0.0824, 0.867], ["O", "4e", 0.2468, 0.5923, 0.8576], ["O", "4e", 0.4386, 0.5561, 0.2602], ["N", "4e", 0.3749, 0.6259, 0.2994], ["H", "4e", 0.0299, 0.7131, 0.5331], ["H", "4e", 0.021, 0.5887, 0.698], ["H", "4e", 0.1671, 0.5826, 0.4542], ["H", "4e", 0.3071, 0.0363, 0.8432], ["H", "4e", 0.4128, 0.1754, 0.3491], ["H", "4e", 0.4741, 0.6888, 0.7201]], "relaxed_in": "r²SCAN+rVV10", "starting_structure": "a measured one from the Crystallography Open Database"}, "ground_state": {"method": "r²SCAN+rVV10", "program": "dft", "energy_above_hull_meV_per_atom": 301, "band_gap_eV": 1.99, "magnetic_order": "none"}, "notes_on_the_results": {"notes": ["With 2% less and more volume (steps of 0.02 in ln V), and the shape and atoms relaxed, the pressure changes by +0.47 and −0.39 GPa, which is a bulk modulus of 21.6 GPa. Each 1% of volume changes a by 0.57%, b by 0.13% and c by 0.27%, and the angles too.", "The r²SCAN+rVV10 gap changes by −16 meV when squeezed and by +16 meV when stretched, so dE/d ln V is 0.80 eV and dE/dP is −37.1 meV per GPa.", "The least direct gap changes by −16 meV when squeezed and by +16 meV when stretched, so its dE/d ln V is 0.79 eV and its dE/dP is −36.4 meV per GPa.", "A slope of under 1 eV in the volume is within the method's error, so even its sign is unsure.", "The remaining notes are on the crystal's structure and ground state.", "Its volume ends 6% smaller than in the measured structure from which it began.", "The crystal's strongest bonds, judged by their lengths, formed layers before its relaxation, and now form a three-dimensional network."]}, "run_times": {"this_property": ["r²SCAN+rVV10 relaxation in a fixed cell, 9 runs (72 atoms, 72 k-points): from 34 s (1 step) to 1.7 min (8 steps) on 16 vCPUs (AMD EPYC), summing to 10 min.", "r²SCAN+rVV10 single point with band energies, 3 runs (72 atoms, 16 k-points, bands at 35 k-points): 22 to 23 s each on 16 vCPUs (AMD EPYC), summing to 68 s.", "Together these used 3.1 vCPU-hours."]}}